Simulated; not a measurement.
{"stack_from_the_bottom_up": "Cu(111) | Ru(0001), in a second orientation", "subject": "The electrical resistance and the adhesion of a clean, sharp join of two conductors, as at the floor of a via in a chip's wiring.", "series": ["Sharp joins of Cu and Ru (what changes is their faces or their orientation, and with those the strains of the match)"], "method": {"structure": "Plane-wave PAW r²SCAN in our DFT code, at 0 K, with a smooth cutoff centred on 450 eV and no spin–orbit coupling. The slab has 145 atoms and 85 Å², with vacuum beyond it and a dipole correction. Its crystals share one plane lattice, at which each bulk was relaxed along the normal. Each lead's outer planes keep that bulk's spacing, and the upper ones move as one block. The rest was relaxed with 12 k-points in the plane and 0.2 eV of Gaussian smearing, without spin.", "search": "The learned potentials PET-MAD-XS and PET-MAD proposed forms, in 360 relaxations and short anneals. Those varied each crystal's translation and twin, and the number of each lead's atoms at its face (by whole formula units), which come from or go to its bulk. 2 of 2 independent searches ended within 0.01 J/m² of PET-MAD's lowest. r²SCAN relaxed 6 forms, and the lowest that kept both leads' crystals whole is given. The faces, their terminations and orientation, and the repeat were chosen, and not searched. The interfaces were kept sharp, so mixing and reaction weren't tried.", "resistance": "Landauer transmission at zero bias between two semi-infinite perfect crystals, from plane-wave PAW DFT in our DFT code, in r²SCAN, PBEsol and LAK (the meta-GGA of Lebeda, Aschebrock and Kümmel), all on one structure. The junction's potential comes from a slab of 303 atoms, with about 15 Å or more of each crystal, k-points that span 38 Å or more, a Gaussian smearing of 0.1 eV and no search for lower electronic states. Each crystal's potential comes from a bulk run of its own. The plane waves fade out smoothly around 450 eV in r²SCAN, 360 eV in PBEsol and 570 eV in LAK. The conductance per area, G, is averaged over the electrons' energies at 300 K, with the atoms at rest, and is summed over 74 inequivalent k-points in r²SCAN, on a fixed mesh of 12×12. With G₁ and G₂ the perfect crystals' ballistic conductances, the specific resistance is 1/G − (1/G₁ + 1/G₂)/2, a formula that takes the arriving electrons' directions to be randomised. 1 fΩ m² is 10⁻¹⁵ Ω m².", "adhesion": "The work of adhesion parts two materials. A bare lead is left with a perfect, pure face, for which any atoms come from or go to its bulk. Each half keeps the stack's plane lattice, and was shaken and relaxed by r²SCAN, with no search for reconstructions. The energies are single points with 22 k-points and 0.15 eV of smearing, extrapolated to none, each with a search for lower electronic states, which tries other magnetic orders in r²SCAN only. PBEsol and RPBE use r²SCAN's structures, scaled evenly to their own mean volume of the two leads."}, "checks_and_errors": {"resistance": "This method missed its lab check. On sharp joins of 27 pairs of elemental metals, the main method differed from the resistances measured in cold, mostly sputtered multilayers by a factor of 1.8 on average, with 16 too high, and several off by over threefold. A magnet counted by a quarter of the sum of its two spins' resistances. Without the 4 pairs that mix most in those samples the mean factor was 1.6. Where two pairs' measurements differ by over 75%, it ordered them rightly 83% of the time. Through a layer of h-BN it was many orders of magnitude under the one measurement, whose transferred sheet may not have been in clean contact. We found no usable measurement for a conducting liner, a residue or a compound's join. As a second code, SIESTA with TBtrans repeated 88 of our smaller junctions in PBEsol, on the same structures and by the same formula. Of those, 53 had a liner or residue, and 81 were drawn at random. It gave no result on 2 more. It hadn't finished 2 more. Our DFT code's whole resistance differed from SIESTA's by a median 1.9%, and by at most 17%.", "adhesion": "Works of adhesion missed our lab check, on 12 similar pairs, nearly all with Cu. Clean cells at 0 K differed from the measurements, most of which were made hot, by 99% of their size on average (10 too high).", "our_tests_of_these_stacks": "In 12 stacks, longer leads with refined k-points moved the resistance by under 4%, but by 9% through graphene. In eight, denser k-points moved the work by under 1%. Relaxing 4 Å more of each lead moved the work by up to 3%, and the resistance by up to 4% in six joins and by 5, 9 and 21% through three crystalline films. In 12 joins drawn at random, a search of twice the effort from another seed found a form over 0.01 J/m² lower once, by 0.02 J/m². Another orientation can change both values far more.", "limits": "A real join is often rough, mixed or contaminated. A small repeat has no widely spaced misfit dislocations, and fixes the crystals' orientation and strain."}, "layers_in_r²SCAN": {"lower Cu": {"crystal": "fcc", "surface_cells": 16, "principal_strains_in_the_plane_percent": [-1.8, -1.8], "strain_along_the_normal_percent": 1.3}, "upper Ru": {"crystal": "hcp", "surface_cells": 13, "principal_strains_in_the_plane_percent": [1.9, 1.9], "strain_along_the_normal_percent": -1.0, "least_angle_between_its_closest_rows_and_those_of_the_crystal_below_deg": 14}, "atoms_added_to_the_lower_and_the_upper_lead's_perfect_face": [0, 0]}, "resistance": {"by_method": {"r²SCAN": {"specific_resistance_fOhm_m2": 1.1, "conductance_per_fOhm_m2": 0.54, "perfect_crystal's_ballistic_conductance_per_fOhm_m2": {"lower Cu": 1.12, "upper Ru": 1.66}, "percent_of_channels_reflected": {"lower Cu": 51.7, "upper Ru": 67.5}, "percent_that_must_reflect_for_want_of_a_channel_at_the_same_wavevector_of_this_cell": {"lower Cu": 0.0, "upper Ru": 33.0}, "change_in_the_resistance_on_every_other_k_point_percent": 3.5}, "PBEsol": {"specific_resistance_fOhm_m2": 1.1, "conductance_per_fOhm_m2": 0.5394, "perfect_crystal's_ballistic_conductance_per_fOhm_m2": {"lower Cu": 1.12, "upper Ru": 1.65}, "percent_of_channels_reflected": {"lower Cu": 51.7, "upper Ru": 67.4}, "percent_that_must_reflect_for_want_of_a_channel_at_the_same_wavevector_of_this_cell": {"lower Cu": 0.0, "upper Ru": 32.0}, "change_in_the_resistance_on_every_other_k_point_percent": 3.0}, "LAK": {"specific_resistance_fOhm_m2": 1.11, "conductance_per_fOhm_m2": 0.5385, "perfect_crystal's_ballistic_conductance_per_fOhm_m2": {"lower Cu": 1.12, "upper Ru": 1.67}, "percent_of_channels_reflected": {"lower Cu": 51.7, "upper Ru": 67.8}, "percent_that_must_reflect_for_want_of_a_channel_at_the_same_wavevector_of_this_cell": {"lower Cu": 0.0, "upper Ru": 33.0}, "change_in_the_resistance_on_every_other_k_point_percent": 4.6}}, "range_across_methods_as_percent_of_their_mean": 0.5, "what_it_adds_to_a_via_of_10_by_10_nm_in_r²SCAN_ohm": 11.0, "specific_resistance_if_the_join_scattered_every_electron_at_random_from_r²SCAN's_leads_fOhm_m2": 0.748}, "adhesion": {"lower Cu | upper Ru": {"work_of_adhesion_J_m2": {"r²SCAN": 3.44, "PBEsol": 3.67, "RPBE": 2.65}, "work_functions_of_the_parted_faces_in_r²SCAN_eV": {"lower half": 4.94, "upper half": 4.87}}}, "other_low_forms": [{"r²SCAN_energy_over_the_given_form_J_m2": 0.019, "r²SCAN_specific_resistance_fOhm_m2": 1.16}], "bonds_and_charges_in_r²SCAN": {"lower Cu | upper Ru": {"spacing_of_the_two_first_layers_A": 2.27, "their_ranges_of_heights_A": [0.26, 0.02], "pairs_of_the_two_materials": {"Cu-Ru": {"shortest_A": 2.46, "within_3.32_A": {"per_nm2": 52.7, "mean_A": 2.8}}}, "atoms_at_the_interface": {"lower Cu": {"Cu": {"atoms": 16, "mean_bader_charge_e": 0.0}}, "upper Ru": {"Ru": {"atoms": 13, "mean_bader_charge_e": -0.03}}}}, "the leads' deeper relaxed planes": {"lower Cu": {"Cu": {"atoms": 32, "mean_bader_charge_e": 0.0}}, "upper Ru": {"Ru": {"atoms": 26, "mean_bader_charge_e": 0.01}}}, "net_bader_charge_e_per_nm2": {"lower Cu": 0.1, "upper Ru": -0.1}}, "structure": {"about": "The relaxed slab. Its first 32 atoms and its next 26 are perfect crystal, which the lower and the upper lead continue.", "cell_A": [[9.9318, 0.0, 0.0], [-4.9659, 8.6012, 0.0], [0.0, 0.0, 33.0]], "atoms_A": [["Cu", 4.966, 2.867, 8.591], ["Cu", 3.724, 5.017, 8.591], ["Cu", 2.483, 7.168, 8.591], ["Cu", 6.207, 0.717, 8.591], ["Cu", 7.449, 2.867, 8.591], ["Cu", 6.207, 5.017, 8.591], ["Cu", 4.966, 7.168, 8.591], ["Cu", 8.69, 0.717, 8.591], ["Cu", 0.0, 2.867, 8.591], ["Cu", -1.241, 5.017, 8.591], ["Cu", -2.483, 7.168, 8.591], ["Cu", 1.241, 0.717, 8.591], ["Cu", 2.483, 2.867, 8.591], ["Cu", 1.241, 5.017, 8.591], ["Cu", 0.0, 7.168, 8.591], ["Cu", 3.724, 0.717, 8.591], ["Cu", 3.724, 3.584, 6.5], ["Cu", 2.483, 5.734, 6.5], ["Cu", 1.241, 7.884, 6.5], ["Cu", 4.966, 1.434, 6.5], ["Cu", 6.207, 3.584, 6.5], ["Cu", 4.966, 5.734, 6.5], ["Cu", 3.724, 7.884, 6.5], ["Cu", 7.449, 1.434, 6.5], ["Cu", -1.241, 3.584, 6.5], ["Cu", -2.483, 5.734, 6.5], ["Cu", -3.724, 7.884, 6.5], ["Cu", 0.0, 1.434, 6.5], ["Cu", 1.241, 3.584, 6.5], ["Cu", 0.0, 5.734, 6.5], ["Cu", -1.241, 7.884, 6.5], ["Cu", 2.483, 1.434, 6.5], ["Ru", 7.714, 0.039, 23.422], ["Ru", -4.51, 7.979, 23.422], ["Ru", -1.836, 7.317, 23.422], ["Ru", 0.838, 6.655, 23.422], ["Ru", 3.512, 5.994, 23.422], ["Ru", 6.186, 5.332, 23.422], ["Ru", -1.072, 4.671, 23.422], ["Ru", 1.602, 4.009, 23.422], ["Ru", 4.276, 3.347, 23.422], ["Ru", 6.95, 2.686, 23.422], ["Ru", -0.308, 2.024, 23.422], ["Ru", 2.366, 1.362, 23.422], ["Ru", 5.04, 0.701, 23.422], ["Ru", 9.242, 0.48, 25.532], ["Ru", -2.982, 8.42, 25.532], ["Ru", -0.308, 7.758, 25.532], ["Ru", 2.366, 7.097, 25.532], ["Ru", 5.04, 6.435, 25.532], ["Ru", -2.218, 5.773, 25.532], ["Ru", 0.456, 5.112, 25.532], ["Ru", 3.13, 4.45, 25.532], ["Ru", 5.804, 3.788, 25.532], ["Ru", -1.454, 3.127, 25.532], ["Ru", 1.22, 2.465, 25.532], ["Ru", 3.894, 1.803, 25.532], ["Ru", 6.568, 1.142, 25.532], ["Cu", 8.544, 0.794, 14.793], ["Cu", 7.323, 2.851, 14.923], ["Cu", 6.231, 5.077, 14.947], ["Cu", 4.965, 7.334, 14.84], ["Cu", 1.184, 0.802, 14.912], ["Cu", -0.024, 2.885, 14.907], ["Cu", -1.21, 4.948, 14.94], ["Cu", -2.464, 7.147, 14.916], ["Cu", 3.672, 0.617, 14.903], ["Cu", 2.54, 2.859, 14.929], ["Cu", 1.404, 4.971, 14.844], ["Cu", 0.063, 6.999, 14.826], ["Cu", 6.079, 0.598, 14.784], ["Cu", 4.929, 2.828, 14.906], ["Cu", 3.846, 5.111, 14.853], ["Cu", 2.527, 7.185, 14.682], ["Cu", 7.397, 1.437, 12.735], ["Cu", 6.181, 3.599, 12.807], ["Cu", 4.992, 5.767, 12.771], ["Cu", 3.74, 7.907, 12.691], ["Cu", -0.01, 1.43, 12.774], ["Cu", -1.266, 3.555, 12.808], ["Cu", -2.464, 5.723, 12.812], ["Cu", -3.691, 7.9, 12.783], ["Cu", 2.483, 1.43, 12.803], ["Cu", 1.241, 3.55, 12.788], ["Cu", 0.014, 5.676, 12.761], ["Cu", -1.224, 7.861, 12.785], ["Cu", 4.93, 1.436, 12.76], ["Cu", 3.717, 3.594, 12.796], ["Cu", 2.502, 5.716, 12.708], ["Cu", 1.228, 7.86, 12.688], ["Cu", 6.193, 2.16, 10.673], ["Cu", 4.961, 4.306, 10.69], ["Cu", 3.731, 6.449, 10.654], ["Cu", 7.445, 0.002, 10.646], ["Cu", -1.247, 2.145, 10.68], ["Cu", -2.488, 4.297, 10.699], ["Cu", -3.713, 6.452, 10.686], ["Cu", 0.015, 0.0, 10.662], ["Cu", 1.242, 2.141, 10.683], ["Cu", -0.007, 4.282, 10.683], ["Cu", -1.239, 6.442, 10.687], ["Cu", 2.493, 0.0, 10.686], ["Cu", 3.716, 2.156, 10.681], ["Cu", 2.477, 4.288, 10.669], ["Cu", 1.237, 6.436, 10.65], ["Cu", 4.958, 0.003, 10.661], ["Ru", 9.299, 0.468, 17.131], ["Ru", -2.982, 8.421, 17.138], ["Ru", -0.347, 7.817, 17.133], ["Ru", 2.348, 7.083, 17.133], ["Ru", 5.028, 6.365, 17.137], ["Ru", -2.236, 5.782, 17.154], ["Ru", 0.415, 5.141, 17.135], ["Ru", 3.099, 4.407, 17.134], ["Ru", 5.815, 3.772, 17.148], ["Ru", -1.416, 3.139, 17.147], ["Ru", 1.231, 2.459, 17.14], ["Ru", 3.891, 1.816, 17.139], ["Ru", 6.626, 1.174, 17.13], ["Ru", 7.723, 0.034, 19.16], ["Ru", -4.506, 7.959, 19.186], ["Ru", -1.831, 7.32, 19.197], ["Ru", 0.831, 6.666, 19.171], ["Ru", 3.501, 5.99, 19.172], ["Ru", 6.186, 5.328, 19.205], ["Ru", -1.076, 4.674, 19.204], ["Ru", 1.586, 4.015, 19.189], ["Ru", 4.276, 3.354, 19.195], ["Ru", 6.96, 2.69, 19.198], ["Ru", -0.306, 2.014, 19.191], ["Ru", 2.37, 1.36, 19.195], ["Ru", 5.058, 0.715, 19.179], ["Ru", 9.244, 0.473, 21.302], ["Ru", -2.982, 8.419, 21.304], ["Ru", -0.302, 7.766, 21.303], ["Ru", 2.365, 7.098, 21.303], ["Ru", 5.034, 6.431, 21.307], ["Ru", -2.217, 5.776, 21.314], ["Ru", 0.455, 5.12, 21.307], ["Ru", 3.125, 4.453, 21.302], ["Ru", 5.806, 3.786, 21.311], ["Ru", -1.449, 3.125, 21.31], ["Ru", 1.221, 2.466, 21.302], ["Ru", 3.899, 1.805, 21.302], ["Ru", 6.578, 1.14, 21.304]]}, "run_times": ["r²SCAN relaxation of a bulk crystal, in our DFT code, 2 runs (1 to 2 atoms): 5 to 7 s each on 8 vCPUs (AMD EPYC).", "r²SCAN relaxation of the bulk crystals on their common plane lattice, in our DFT code (1 atoms): 12 s on 16 vCPUs (AMD EPYC).", "search for the stack's forms with the learned potentials PET-MAD-XS and PET-MAD, 2 runs (145 atoms): 471 to 892 s each on 16 vCPUs (AMD EPYC).", "r²SCAN relaxation of the stack, in our DFT code, 6 runs (142 to 145 atoms): 18 to 36 s each on one H100.", "r²SCAN single point of a strained bulk crystal, in our DFT code (1 atoms): 11 s on 16 vCPUs (AMD EPYC).", "r²SCAN single point, in our DFT code, 2 runs (145 atoms): 93 to 94 s each on one H100.", "r²SCAN relaxation of one of the parted halves, in our DFT code, 2 runs (65 to 80 atoms): 132 to 146 s each on 16 vCPUs (AMD EPYC, Intel Xeon).", "r²SCAN single point, in our DFT code, 2 runs (65 to 80 atoms): 2,533 to 2,999 s each on 16 vCPUs (Intel Xeon).", "PBEsol relaxation of a bulk crystal, in our DFT code, 2 runs (1 to 2 atoms): 5 to 10 s each on 8 vCPUs (AMD EPYC).", "PBEsol single point, in our DFT code, 2 runs (65 to 80 atoms): 812 to 1,132 s each on 16 vCPUs (Intel Xeon).", "RPBE relaxation of a bulk crystal, in our DFT code, 2 runs (1 to 2 atoms): 5 to 7 s each on 8 vCPUs (AMD EPYC).", "RPBE single point, in our DFT code, 2 runs (65 to 80 atoms): 525 to 772 s each on 16 vCPUs (Intel Xeon).", "PBEsol single point, in our DFT code (145 atoms): 40 s on one H100.", "RPBE single point, in our DFT code (145 atoms): 50 s on one H100.", "r²SCAN transmission in our DFT code, 2 runs (303 atoms): 199 to 205 s each on one H100.", "PBEsol transmission in our DFT code (303 atoms): 165 s on one H100.", "LAK transmission in our DFT code (303 atoms): 328 s on one H100."]}